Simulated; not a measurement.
{"step": "Cu(P(CH3)3)(Cp)* + O* → Cu(cyclo[CCHCHCHCH])(P(CH3)3)* + OH*", "abbreviations": {"Cp": "cyclopentadienyl, C5H5"}, "face": "Cu(111)", "about": "Part of a network of reactions for the thermal atomic layer deposition of Cu on itself. The slab was cut from the crystal at rev-vdW-DF2's lattice (a = 3.608 Å), and is 6.2 Å thick, with its lowest 50% of atoms held. In rev-vdW-DF2's tests of this slab with Cl, CO and an adatom, a finer k-mesh than the energies' moved an energy of adsorption by up to 0.02 eV (1.4%), a wider cell (where the site was the same) by 0.03 eV (2.2%), and more held layers by 0.04 eV (3.0%), where the percentages are of those energies' mean size.", "method": "Plane-wave PAW DFT in our DFT code. rev-vdW-DF2 made the structures and vibrations, from starts that learned potentials proposed, and r²SCAN+rVV10, optB88-vdW and RPBE are single points on those structures. optB88-vdW is close kin to rev-vdW-DF2, so their agreement shows little, and RPBE has no dispersion, so it binds large fragments too weakly. A star marks what is adsorbed. Each fragment is alone in its cell on a clean face, where a film that grows is crowded and rough. Energies are electronic, with no zero-point energy unless they say so. The slab is Cu100, with its lowest 50 atoms held, in a cell of 1.41 nm² by 25 Å, with a dipole correction. Its k-mesh is 2×2 shifted for structures and 3×3 shifted for energies, which are extrapolated from a Gaussian smearing of 0.2 eV. Each energy had a search for lower electronic states. rev-vdW-DF2's also tested for a magnet, and the other methods have spin only where it found one. Wavenumbers are with the slab held still, so by the reduced mass the stretch of a bond to one of its atoms is too low, by up to about half where that atom is much the lighter. Reactants and products are each at their lowest found, and apart, from runs that aren't among those timed here. For a metal complex that any cycle doses, a whole silane, H2, O2, O3 and N2O, that is only among the forms in which it lands from the gas. Atoms count as bonded within 1.22 times the sum of their covalent radii plus 0.1 Å, and hollows of different stacking aren't told apart.", "search": "The learned potential PET-MAD began 18 scans and 40 guesses with the bonds half made, and refined the lowest, which it also tried at 24 other places. Another learned potential climbed from 32 copies of the lowest tops. DFT tried 4 of the lowest paths, and a lower one may exist. Moves between sites and conformers are taken to be faster than the step. One calculator jumped between all these structures, which is the likely cause of any warning on its trajectory's energy.", "known_errors": ["Against 15 barriers of small molecules on Ru, Rh, Ir and NiAl, derived from measurements (three are those of functionals that match molecular beams, one of them RPBE), the mean absolute error was 0.41 eV (46% of the mean size) in rev-vdW-DF2, 0.50 (55%) in r²SCAN+rVV10, 0.35 (39%) in optB88-vdW and 0.16 (18%) in RPBE. On average rev-vdW-DF2 put the 7 from the gas 0.56 eV (77%) too low, the 5 splittings on the surface 0.29 eV (31%) too low and the 3 recombinations 0.28 eV (22%) too high. In rev-vdW-DF2, 29 differences between them of over 0.2 eV (0.87 on average) were 58% off, and 86% had the right sign. So rev-vdW-DF2 missed our pass mark (0.2 eV and 25%, with differences under 50% off and 85% right in sign). RPBE met it. Trends between faces are barely tested. No measured case had a halogen, a precursor or a large ligand, or was on Mo or a silicide.", "In all 26 whole reactions that were checked against tabulated enthalpies (of metal halides, carbonyls and RuO₄), all four methods put the way from the gaseous precursor to the film too far uphill, by a mean 1.6 to 1.9 eV a molecule (47% to 57% of the mean size). Their spread doesn't show this error, and how it's shared among the steps is unknown.", "A random 162 steps were searched again on PET-MAD alone, about three times as hard and from another seed. In rev-vdW-DF2 its top was over 0.1 eV lower (about 14% of a typical barrier) in 24, and that much higher in 11. Only 10 of the lower ones were converged saddles that lead to the products, and those were at most 0.5 eV lower.", "As a test of the program alone, VASP made r²SCAN+rVV10 single points on the same structures for 1099 steps of smaller fragments without spin. Its barriers differed from our DFT code's by a mean 0.004 eV (0.6% of their mean size), and by at most 0.03."], "outcome": "The top is a saddle that was converged on DFT's forces, with a negative curvature along its mode. DFT relaxations from its two sides gave the structures before and after it. Those could stop at 0.05 eV/Å, so either may be a shelf and no true minimum.", "top_above_the_reactants_eV": {"rev-vdW-DF2": 0.77, "r²SCAN+rVV10": 0.84, "optB88-vdW": 0.83, "RPBE": 0.78, "range": "0.07 eV, 9% of their mean size (0.07 eV without RPBE)"}, "reaction_energy_eV": {"rev-vdW-DF2": -0.5, "r²SCAN+rVV10": -0.6, "optB88-vdW": -0.41, "RPBE": -0.37, "range": "0.23 eV, 49% of their mean size (0.19 eV without RPBE)", "signs": "agree"}, "rates": {"about": "By transition-state theory, at kT/h over the highest in free energy of the top and the two sides, with no tunnelling, diffusion or count of equivalent paths. Where two fragments meet, a constant is per site, and is to be multiplied by both coverages. The adsorbate's atoms vibrate harmonically on a rigid slab, with imaginary modes and those under 50 cm⁻¹ raised to that, which understates the entropy of what is loosely bound.", "°C": [200, 300, 400], "forward": {"rev-vdW-DF2_zero_point_change_to_the_top_eV": -0.14, "rev-vdW-DF2_prefactor_over_the_top_at_300_°C_per_s": "2.8e+12", "log10_rate_constant_per_s": {"rev-vdW-DF2": [5.7, 6.9, 7.8], "r²SCAN+rVV10": [4.9, 6.3, 7.2], "optB88-vdW": [5.1, 6.4, 7.4], "RPBE": [5.6, 6.8, 7.7], "range": [0.8, 0.6, 0.6], "range_without_RPBE": [0.8, 0.6, 0.6]}}, "backward": {"rev-vdW-DF2_zero_point_change_to_the_top_eV": -0.14, "rev-vdW-DF2_prefactor_over_the_top_at_300_°C_per_s": "6.1e+12", "log10_rate_constant_per_s": {"rev-vdW-DF2": [0.8, 2.9, 4.4], "r²SCAN+rVV10": [-1.1, 1.3, 3.1], "optB88-vdW": [1.1, 3.1, 4.6], "RPBE": [2.0, 3.9, 5.2], "range": [3.1, 2.6, 2.1], "range_without_RPBE": [2.2, 1.8, 1.5]}}}, "in_rev-vdW-DF2": {"apart": {"Cu(P(CH3)3)(Cp)*": "Cu to 3 Cu; C to 1 Cu (×2)", "O*": "O to 3 Cu", "Cu(cyclo[CCHCHCHCH])(P(CH3)3)*": "Cu to 3 Cu; C to 1 Cu (×3)", "OH*": "O to 3 Cu"}, "along_the_path": {"before": {"eV_against_the_top_on_the_structures_mesh": -0.84, "parting_C21–H22_Å": 1.09, "forming_H22–O25_Å": 2.68, "bonded": "Cu to 3 Cu; C to 1 Cu (×2); O to 3 Cu"}, "top": {"eV_against_the_top_on_the_structures_mesh": 0.0, "parting_C21–H22_Å": 1.44, "forming_H22–O25_Å": 1.25, "bonded": "Cu to 3 Cu; C to 1 Cu (×3); O to 2 Cu"}, "after": {"eV_against_the_top_on_the_structures_mesh": -0.6, "parting_C21–H22_Å": 2.65, "forming_H22–O25_Å": 0.98, "bonded": "Cu to 3 Cu; C to 1 Cu (×2); C to 3 Cu; O to 2 Cu"}}, "at_the_top": {"bonds_to_the_slab_Å": {"Cu1–Cu(s)": [2.4, 2.47, 2.58], "C19–Cu(s)": [2.28], "C21–Cu(s)": [2.11], "C23–Cu(s)": [2.22], "O25–Cu(s)": [1.93, 1.94]}, "own_bonds_Å": {"Cu1–P6": 2.25, "C2–P6": 1.84, "P6–C7": 1.83, "P6–C11": 1.83, "Cu1–C15": 2.29, "C15–C17": 1.42, "C17–C19": 1.42, "C19–C21": 1.45, "C15–C23": 1.44, "C21–C23": 1.44, "H22–O25": 1.25}, "bader_charge_e": -0.86, "bader_charges_e": {"Cu1": 0.21, "C2": -0.52, "P6": 1.55, "C7": -0.54, "C11": -0.54, "C15": -0.14, "C17": -0.07, "C19": -0.13, "C21": -0.34, "C23": -0.14, "O25": -1.03}, "work_function_eV": {"clean": 5.04, "with_it": 3.89}, "d_band_centre_of_the_bonded_atoms_when_clean_eV": -2.45, "largest_move_of_a_slab_atom_Å": 0.17, "wavenumbers_cm-1": "1483i 19 44 50 65 67 85 110 119 130 142 149 161 182 199 207 216 217 242 250 265 326 327 334 456 580 593 645 674 696 707 716 762 767 800 819 824 824 828 928 929 935 992 999 1034 1080 1086 1218 1254 1266 1267 1276 1288 1335 1356 1388 1391 1394 1399 1405 1416 1422 2921 2925 2940 2998 3005 3021 3025 3026 3033 3061 3065 3083 3108", "structure_Å": "Cu1 0.00 0.00 1.95; C2 0.61 0.67 5.27; H3 -0.37 1.17 5.37; H4 1.30 1.09 6.02; H5 0.47 -0.40 5.47; P6 1.26 0.92 3.57; C7 2.95 0.24 3.69; H8 2.91 -0.85 3.81; H9 3.49 0.46 2.75; H10 3.50 0.69 4.53; C11 1.52 2.73 3.52; H12 0.55 3.25 3.50; H13 2.07 2.99 2.60; H14 2.10 3.07 4.39; C15 -1.63 -1.18 3.05; H16 -1.56 -0.34 3.75; C17 -0.84 -2.36 3.08; H18 0.09 -2.50 3.63; C19 -1.51 -3.36 2.33; H20 -1.24 -4.42 2.36; C21 -2.78 -2.85 1.85; H22 -3.99 -3.62 1.77; C23 -2.81 -1.47 2.28; H24 -3.72 -0.86 2.33; O25 -5.01 -4.23 1.39; Cu(s) -1.09 1.03 -0.01; Cu(s) 0.24 -1.23 -0.09; Cu(s) 1.45 0.98 0.06; Cu(s) -1.02 -3.44 0.10; Cu(s) -3.54 -3.36 -0.05; Cu(s) -2.34 -1.12 0.14; Cu(s) -4.88 -5.68 0.13; Cu(s) -6.21 -3.37 0.14"}}, "notes": ["Whatever has over nine atoms other than H is in a wider cell than the rest. Each energy is taken against its own cell's clean slab."], "doubts": ["Some of these results are doubtful; see the notes after them."], "notes_on_the_results": {"doubts": ["Cu(cyclo[CCHCHCHCH])(P(CH3)3)* has a ring that lies on the slab, and holds its Cu by only one carbon, so it's well on the way to splitting."]}, "run_times": ["a search for a fragment's poses with the learned potential PET-MAD (124 atoms): 1,617 s on 16 vCPUs (AMD EPYC).", "a search for a step's saddles with the learned potential PET-MAD (125 atoms): 5,275 s on 16 vCPUs (AMD EPYC).", "rev-vdW-DF2 search for a saddle and its ends in our DFT code, with the learned potential PET-MAD choosing the steps, 2 runs (125 atoms): 1,116 to 5,076 s each on 16 vCPUs (AMD EPYC, Intel Xeon).", "rev-vdW-DF2 relaxation of a slab in our DFT code (100 atoms): 52 s on 16 vCPUs (AMD EPYC).", "rev-vdW-DF2 single point on a slab in our DFT code, with a search for lower electronic states, 3 runs (100 to 125 atoms): 39 to 847 s each on 16 vCPUs (AMD EPYC, Intel Xeon).", "r²SCAN+rVV10 single point on a slab in our DFT code, with a search for lower electronic states, 2 runs (100 to 125 atoms): 264 to 697 s each on 16 vCPUs (AMD EPYC, Intel Xeon).", "optB88-vdW single point on a slab in our DFT code, with a search for lower electronic states, 2 runs (100 to 125 atoms): 139 to 194 s each on 16 vCPUs (Intel Xeon).", "RPBE single point on a slab in our DFT code, with a search for lower electronic states, 2 runs (100 to 125 atoms): 118 to 144 s each on 16 vCPUs (Intel Xeon).", "searches for saddles and their ends with a learned potential, and not DFT (125 atoms): 25 s on one shared H100.", "rev-vdW-DF2 force constants of an adsorbate by finite differences in our DFT code, 5 runs (125 atoms): 970 to 1,593 s each on 16 vCPUs (AMD EPYC, Intel Xeon)."]}